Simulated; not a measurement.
{"formula": "Sr2PdIrO6", "space_group": "C2/m", "property": "magnetocrystalline anisotropy and orbital moments", "method": {"name": "r²SCAN with spin–orbit coupling, in the projected form, by second variation", "program": "dft", "known_error": "Our tests hardly cover such a crystal, and so don't give its error. r²SCAN has no unique form for spins that can tilt. On 60 random magnets with small cells, in the DFT code but with older PAW data and coarser k-meshes, the spin–orbit part in its multicollinear form, which we trust less, differed from the projected form's by a median of 21%, and had the other sign for 6. In the projected form, second variation came within 10% of self-consistent runs for 56 of the 58 of those that had both."}, "notes": ["In the calculated order, spins are opposed in all of the Ir–Ir pairs at 5.04 Å and in none at 5.39 Å. The real crystal's pattern can be another.", "With so heavy an element, second variation can be a third off a self-consistent result.", "With 4d and 5d ions we have set three insulators against measurements, whose sizes are uncertain by a factor of two or three. For SrRu₂O₆ and NaOsO₃ r²SCAN gave the measured easy axis, but a smaller size, by up to about five times, or fifteen with canting left out. For (NH₄)₂ReF₆, with rubidium standing in for its ammonium, it gave about twice the size that a powder's susceptibility suggests, and the other sign.", "The anisotropy is for 0 K, and includes the dipolar energy. We haven't tested the orbital moments against measurements.", "An element's sites are numbered as they come in the structure.", "The remaining notes are on the crystal's structure and ground state.", "With spin–orbit coupling a gap in r²SCAN is usually too narrow, so it needn't be nearer the real one than the gap without.", "The magnetic orders were compared without spin–orbit coupling, which is strong on Ir, and can change which is lowest.", "r²SCAN can choose the wrong magnetic order, or give one to a crystal that really has none."], "caution": "The crystal's structure or ground state is in some doubt; see the notes after the results.", "values": {"anisotropy_constant_MJ_per_m3": 2.48, "anisotropy_energy_meV_per_magnetic_atom": 2.1, "easy_axis": "b", "hard_axis": "[0.29 0 1]", "direction_is_clear_of_the_known_error": null, "orbital_moments_μB": {"spins along b": {"Ir": -0.008, "O1": 0.032, "O2": 0.005}, "spins along [1 0 −0.70]": {"Ir": 0.004, "O1": 0.015, "O2": 0.009}}}, "structure": {"cell": {"a": 10.557, "b": 5.388, "c": 5.042, "beta": 109.39}, "sites": [["Sr", "4i", 0.2284, 0, 0.7118], ["Pd", "2a", 0, 0, 0], ["Ir", "2d", 0, 0.5, 0.5], ["O", "4i", 0.326, 0, 0.2273], ["O", "8j", 0.0723, 0.2485, 0.3083]], "relaxed_in": "r²SCAN", "starting_structure": "a calculated one from the Alexandria database"}, "ground_state": {"method": "r²SCAN", "program": "dft", "energy_above_hull_meV_per_atom": 29, "magnetic_order": "antiferromagnetic"}, "notes_on_the_results": {"notes": ["These values may be far off, even in sign, since it is an insulator whose Ir has a d orbital of the minority spin that is 58% full.", "Spin–orbit coupling is added to the collinear state by second variation. In r²SCAN the spin moments within atomic spheres are Ir ±1.04, O1 ±0.31, O2 ±0.11 μB. The magnetic atoms are taken to be those of Ir. Without spin–orbit coupling, and on a rough k-mesh, the gap is about 0.6 eV.", "The easiest direction comes out as b. Spins along [1 0 −0.70] cost 2.09 meV per magnetic atom more, and along [0.29 0 1], the hardest, 4.80. The barrier between the first two is K = 2.48 MJ/m³, to within about 0.04 from the k-points and their smearing.", "In meV per magnetic atom, the energy along [1 0 −0.70] less that along b is made of +2.09 from spin–orbit coupling in second variation and +0.01 from the dipolar fields between the atoms (without a sample's shape). Half the change in each element's spin–orbit energy is Sr −0.04, Pd +0.80, Ir +1.32, O +0.10. That splits what two elements cause together equally between them, and would add up to the first part if second order were exact.", "Orbital moments are means over a site's atoms, projected on orthogonalised (Löwdin) atomic orbitals, in second variation, and positive where parallel to the atom's spin.", "The dipolar part is summed over the spin density of the run without spin–orbit coupling. It leaves out each atom's field on itself, taking an atom to be all the points that lie nearest to it.", "In its projected form, r²SCAN sees the spin density only along the direction that is being tested, so a tilt of the spins away from that direction has no exchange field.", "By the DFT code's own check, second variation's spin–orbit part may be off even in sign, through terms of higher order in the coupling or too coarse a k-mesh.", "The finest k-mesh has 480 points, with a smearing of 0.05 eV. The directions are compared by their free energies at that smearing. The PAW data and the cutoff, of 627 eV, are the defaults of the DFT code.", "The remaining notes are on the crystal's structure and ground state.", "Without a U, the gap in r²SCAN of a compound with moments on an open d shell can be several times too narrow."]}, "run_times": {"this_property": ["r²SCAN single point (20 atoms, 60 k-points, spin-polarised): 1.8 min on 4 vCPUs (Intel Xeon).", "NumPy and SciPy, dipolar sum over the spin density: 42 s on 4 vCPUs (Intel Xeon).", "r²SCAN single point with force-theorem magnetic anisotropy, continued from the converged state (20 atoms, 60 k-points, 480-point k-mesh for the non-self-consistent bands, spin-polarised): 12 min on 4 vCPUs (Intel Xeon).", "Together these used 59 vCPU-minutes."]}}